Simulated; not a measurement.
{"formula": "VN", "space_group": "Fm-3m", "property": "the elastic constants, and the bulk, shear and Young's moduli", "method": {"name": "small strains, starting from the crystal as relaxed in vdW-DF2", "program": "VASP 6.6.1", "run_in": "vdW-DF2", "as_run": ["VASP strained the relaxed crystal, in vdW-DF2."], "in_general": "The cell is strained slightly along each independent direction, its atoms are relaxed, and the elastic constants are read from the stresses, in the ground state's own method and magnetic order. The moduli are Hill's means for a dense polycrystal at 0 K. They say how a perfect crystal gives at first, and nothing of when it yields or breaks. Our DFT code, VASP or ABINIT gives the forces and stresses, and our own scripts fit the constants to them. Outside our DFT code they also relax the atoms, and they correct VASP's stress for its cutoff."}, "notes": ["VASP strained the relaxed crystal, in vdW-DF2."], "values": {"bulk_modulus_in_GPa": 237, "shear_modulus_in_GPa": 118, "Young's_modulus_in_GPa": 304}, "structure": {"cell": {"a": 4.227}, "sites": [["V", "4a", 0, 0, 0], ["N", "4b", 0.5, 0.5, 0.5]], "relaxed_in": "vdW-DF2", "starting_structure": "a measured one from the Crystallography Open Database"}, "notes_on_the_results": {"notes": ["Elastic constants in GPa (atoms relaxed under strains of about 2%, averaged over magnetic domains): C₁₁ = 403, C₁₂ = 155, C₄₄ = 114.", "A polycrystal, by Hill's mean: bulk modulus 237 GPa, shear modulus 118 GPa, Young's modulus 304 GPa, Poisson's ratio 0.29."]}, "run_times": {"this_calculation": ["The learned potential PET-OMat, finite-difference Hessian to precondition DFT's relaxation, 5 runs (4 atoms): 1 s each on 4 vCPUs (AMD EPYC), summing to 5 s.", "VASP, vdW-DF2 relaxation in a fixed cell for the elastic constants, 5 runs (4 atoms, 10,625 k-points, spin-polarised, 1 step): 4.2 to 52 min each on 16 vCPUs (AMD EPYC), summing to 2.1 h.", "Together these used 33 vCPU-hours."]}}